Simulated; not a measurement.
{"film": "silicon-rich hydrogenated amorphous silicon nitride (SiN:H) with 13% H", "guest": "Ba", "charge": "+2", "method": "Plane-wave PAW DFT in our DFT code, at Γ, in fixed periodic cells with one added atom of the guest. Many starts were proposed by a learned potential, and r²SCAN found every structure here, with a cutoff of 330 eV, coarse grids and a held total spin. Energies are single points at those structures, with a free spin and the program's search for lower electronic states, in r²SCAN, r²SCAN+rVV10 and PBEsol at 570 eV, and in HSE06 and DD-PBE0 at 510 eV. (The cutoffs are smooth, and the program's warnings quote their upper ends, 10% higher.) Another method may prefer another site, spin or path than r²SCAN's. DD-PBE0 is PBE0 with 1/ε∞ of exact exchange, here 0.25. A full shell with a wide gap was tested for a magnetic state only in r²SCAN. There is no spin–orbit coupling, and no thermal or zero-point term. A cell's highest filled and lowest empty Kohn–Sham levels are given where they lie at the guest, shifted for its images, which can put them outside the gap.", "cells": "The film is modelled by 5 periodic cells, with no surface, which were chosen from 12 for a low energy and a wide gap. Each was built from chosen groups, with no dangling bond, by Wooten, Winer and Weaire's bond switching on our own rough springs, at a chosen 2.6 g/cm³, so its chemistry is assumed, and a deposited film has more defects. The learned potential PET-MAD-S 1.6 then relaxed each, with or without a brief anneal, and kept whichever of 50 or more local disturbances lowered it, and r²SCAN+rVV10 relaxed it to zero stress. This record uses 2 of them.", "check_against_measurements": "This film and charge haven't been checked. In the method's main check, which it missed, singly charged ions' barriers in SiO₂ and As₂Se₃ were about a quarter too low. Six looser comparisons were from 56% too low to 31% too high, and four disputed or doubtful measurements were missed by factors of 2 to 9.", "known_errors": "Cells' barriers scatter by a median 21% of their mean. A missed chain leaves a barrier too high, and a missed site too low. Searched twice as hard from another seed, 11 barriers under 2.8 eV moved by a mean of 7% (37% at worst). Higher ones are usually too high: 11 moved by a mean of 12% (39% at worst), mostly downwards. The RPA, at r²SCAN's structures, differed from 113 full shells' barriers by a mean of 4%, and VASP's r²SCAN from 14 barriers by 1%. In cells four times as large, 9 barriers at charge +1 moved by a mean of 1.4%, and 3 other saddles weren't found again. Real films have rarer and deeper traps, and other defects, than a few small cells do.", "film_alone": {"atoms_in_a_cell": {"Si": 52, "N": 56, "H": 16}, "density_g_per_cm3": 2.63, "r²SCAN_permittivity_at_Γ_as_a_median_of_three_cells": {"static": 7.06, "optical": 4.07}, "gap_at_Γ_eV": {"r²SCAN": 2.62, "r²SCAN+rVV10": 2.59, "PBEsol": 2.21, "HSE06": 3.29, "DD-PBE0": 4.03}, "flaws_summed_over_these_cells": {"Si with 3 bonds": 2}}, "definitions": "A cell's barrier is the highest top on the lowest chain of hops found that takes the guest from its lowest site to a site at least 10 Å away, and counts from the lowest site. The search, in r²SCAN, pulled the guest from the low sites in many directions, ran elastic bands between some of them, converged the saddles that mattered, and relaxed to both sides of each. The other methods were run only at the first site and r²SCAN's one or two highest tops, so they can miss their own highest. It's that atom's own barrier, with no field and no other defect. The charge is the whole cell's, and the barrier has no correction for its images. The film's strain energy is that of its atoms as they stand, with the guest taken away, over the untouched film. Its lasting change compares the last site with the first, each emptied and relaxed. Two of the film's atoms count as bonded up to 0.33 Å over their covalent radii's sum, unless both are Si, Ge, B or P and they share two or more N, O or C neighbours. A bond is listed as broken or made only if their distance also changes by over 0.5 Å, and a metal's contacts with metals, Si or Ge aren't listed.", "this_charge's_mean_energy_over_the_stablest_at_mid-gap_eV": {"r²SCAN": 0.0, "HSE06": 0.0}, "methods_spread_percent_of_r²SCAN's": 12, "methods_agree_on_the_cells'_order": true, "rates": {"about": "log₁₀ of the rate a second of such a move, from each method's mean barrier, with an assumed prefactor of 10¹³ a second, no field, and the film and the charge unchanged. An error of 0.2 eV is 1.5 powers of ten at 400 °C.", "100 °C": {"r²SCAN": -86.9, "r²SCAN+rVV10": -87.5, "PBEsol": -75.5, "HSE06": -82.2, "DD-PBE0": -82.5, "r²SCAN's_slowest_and_fastest_cells": [-94.5, -79.3]}, "400 °C": {"r²SCAN": -42.4, "r²SCAN+rVV10": -42.7, "PBEsol": -36.0, "HSE06": -39.8, "DD-PBE0": -39.9, "r²SCAN's_slowest_and_fastest_cells": [-46.6, -38.2]}}, "by_cell": {"cell 1": {"search": "3 paths that a learned potential proposed, 235 pulls and 6 bands met 70 sites and 11 converged saddles, in 8,171 force calls, of which the last 4,692 gained little or nothing.", "r²SCAN": {"lowest_site": {"film's_bonds_changed": {"broken": {"Si–Si": 1, "N–H": 1}, "made": {"Si–H": 1, "Si–N": 1}}, "neighbours_Å": "H 2.38, H 2.69, H 2.82, N 2.88, N 2.96, N 2.98, N 3.11, N 3.43", "cell's_moment_μB": 0, "film's_strain_energy_eV": 0.11, "atoms_within_3.6_Å_of_the_guest_xyz": "H 0.45 0.84 -2.18; H -1.26 2.23 0.79; H -0.80 0.98 2.52; N 2.37 0.96 1.33; N -2.02 -1.99 -0.82; N 0.28 -2.96 0.16; N 0.20 -1.92 -2.44; N -1.87 -0.09 -2.79; N 0.57 3.13 -1.14; Si -1.53 -1.78 -2.50; N 2.47 -1.75 1.61; Si -0.49 0.82 -3.32; Si -1.42 -3.28 0.26"}, "highest_top": {"distance_from_the_lowest_site_Å": 5.5, "film's_bonds_changed_since_then": {"broken": {"Si–N": 2}, "made": {"Si–H": 1, "Si–N": 1}}, "neighbours_Å": "N 2.30, N 2.60, N 2.61, N 2.82, N 3.16, N 3.19", "cell's_moment_μB": 0, "film's_strain_energy_eV": 6.71, "atoms_within_3.6_Å_of_the_guest_xyz": "N -1.40 0.06 1.82; N 2.17 -0.91 -1.10; N 0.14 0.04 -2.60; N 0.83 2.69 -0.17; Si 0.96 -1.36 -2.37; Si -1.80 1.63 1.78; N -0.17 -2.58 -1.81; N -0.67 -2.57 1.70; Si 2.53 -1.86 0.40; N -1.91 2.54 0.17; Si -0.72 2.99 -1.07; Si -1.32 -1.31 2.70; N 1.98 -1.81 2.13; N -2.55 -0.93 -2.20; N -0.43 2.37 2.56; Si -1.41 -0.16 -3.23; Si 2.95 0.56 -1.87; Si -1.90 -2.46 -1.78"}, "hops": [{"top_eV": 7.96, "neighbours_at_the_top_Å": "N 2.30, N 2.60, N 2.61, N 2.82, N 3.16, N 3.19", "next_site_eV": 0.0, "neighbours_there_Å": "H 2.38, H 2.69, H 2.82, N 2.88, N 2.96, N 2.98, N 3.11, N 3.43", "guest_moves_Å": 11.5, "film's_largest_move_Å": 0.0, "lesser_sites_passed": 2}], "film's_bonds_changed_at_the_end": "none", "lasting_change_in_the_film_eV": 0.0}}, "cell 2": {"search": "5 paths that a learned potential proposed, 265 pulls and 7 bands met 55 sites and 21 converged saddles, in 10,722 force calls, of which the last 4,672 gained little or nothing.", "r²SCAN": {"lowest_site": {"film's_bonds_changed": "none", "neighbours_Å": "H 2.53, H 2.77, H 2.84, H 2.84, N 2.89, H 2.94, N 2.94, Si 3.71", "cell's_moment_μB": 0, "film's_strain_energy_eV": 0.95, "atoms_within_3.6_Å_of_the_guest_xyz": "H 2.42 -0.21 -0.72; H 1.25 -1.98 1.46; H -1.16 -2.05 1.59; H -0.83 0.92 2.56; N -1.70 -1.68 -1.62; H -0.98 2.31 -1.54; N 1.12 2.54 0.98; N 0.15 0.78 2.84; N 0.00 2.61 -1.45; H 2.06 2.33 0.65; N 0.33 -0.87 -3.35; Si 0.17 3.59 -0.03"}, "highest_top": {"distance_from_the_lowest_site_Å": 7.7, "film's_bonds_changed_since_then": {"broken": {"Si–N": 1}, "made": {"Si–N": 1}}, "neighbours_Å": "N 2.37, N 2.56, N 2.74, N 2.74, N 2.80, Si 2.85, H 2.96, Si 2.98", "cell's_moment_μB": 0, "film's_strain_energy_eV": 4.81, "atoms_within_3.6_Å_of_the_guest_xyz": "N 1.22 -1.15 -1.68; N -1.37 1.25 1.76; N -1.14 -1.75 1.77; N 0.82 2.61 0.15; N -1.63 -1.96 -1.14; Si 2.21 0.22 -1.71; Si -0.30 -1.53 -2.35; Si -1.03 -0.26 2.65; H 2.31 1.18 1.43; Si 2.37 1.79 0.11; Si -2.24 -2.01 0.50; Si -0.55 2.76 1.19; H 0.61 2.90 -0.80; N -0.81 0.05 -3.01; N 0.62 -0.34 3.07; N -3.20 -0.53 0.50; Si -3.06 0.81 1.55; N 1.60 1.42 -2.83"}, "hops": [{"top_eV": 1.46, "neighbours_at_the_top_Å": "H 2.14, H 2.52, N 2.66, H 2.70, N 2.70, N 3.12", "next_site_eV": 1.28, "neighbours_there_Å": "H 2.25, H 2.57, H 2.65, H 2.67, N 2.75, N 2.95, N 2.96, N 3.24", "guest_moves_Å": 2.4, "film's_largest_move_Å": 0.8}, {"top_eV": 4.13, "neighbours_at_the_top_Å": "H 2.25, H 2.45, H 2.63, N 2.67, N 2.74, N 2.96", "next_site_eV": 2.83, "neighbours_there_Å": "H 2.26, H 2.56, H 2.62, H 2.70, N 2.82, N 2.95, N 3.27", "guest_moves_Å": 0.2, "film's_largest_move_Å": 2.9}, {"top_eV": 5.22, "neighbours_at_the_top_Å": "H 2.36, H 2.70, H 2.75, Si 2.79, N 2.82, N 2.82, N 2.87, Si 2.94, N 3.04, Si 3.12", "next_site_eV": 2.54, "neighbours_there_Å": "H 2.44, H 2.47, H 2.51, H 2.53, N 2.74, N 2.88, N 3.22", "guest_moves_Å": 5.6, "film's_largest_move_Å": 1.6, "lesser_sites_passed": 1}, {"top_eV": 2.95, "neighbours_at_the_top_Å": "H 2.46, H 2.47, H 2.50, H 2.50, N 2.54, N 2.89, N 3.25", "next_site_eV": 1.0, "neighbours_there_Å": "H 2.34, H 2.38, H 2.41, H 2.42, N 2.80, N 2.90, N 3.36", "guest_moves_Å": 0.4, "film's_largest_move_Å": 1.6, "lesser_sites_passed": 1}, {"neighbours_at_the_top_Å": "N 2.37, N 2.56, N 2.74, N 2.74, N 2.80, Si 2.85, H 2.96, Si 2.98", "next_site_eV": 3.06, "neighbours_there_Å": "N 2.59, N 2.70, N 2.77, H 2.80, N 2.80, N 2.83, N 2.92, N 3.12, N 3.17", "guest_moves_Å": 7.5, "film's_largest_move_Å": 1.2, "lesser_sites_passed": 3}, {"top_eV": 5.73, "top_is": "the highest point of a pull or a band, as no saddle converged", "neighbours_at_the_top_Å": "H 2.39, H 2.40, N 2.48, N 2.48, N 2.73, N 2.75, N 2.80", "next_site_eV": 2.59, "neighbours_there_Å": "H 2.34, H 2.40, H 2.43, H 2.50, N 2.78, N 2.79, N 3.25", "guest_moves_Å": 5.7, "film's_largest_move_Å": 1.6}], "film's_bonds_changed_at_the_end": {"broken": {"Si–N": 1}, "made": {"Si–N": 1}}, "lasting_change_in_the_film_eV": 1.71}}}, "doubts": ["Some of these results are doubtful; see the notes after them."], "notes_on_the_results": {"doubts": ["In cell 2 the guest leaves the film damaged, so a lower way probably exists, which may be a collective one.", "In cell 2 a clearly lower chain also goes 10 Å, but was followed only as far as a shallow site, so the barrier may be too high."]}, "run_times": ["further relaxations at one charge, in r²SCAN at the searches' cutoff, in our DFT code, 2 runs (125 atoms): 54 to 55 s each on one H100.", "a stretch of the search for hops, in r²SCAN at the searches' cutoff, in our DFT code, 4 runs (125 atoms): 324 to 699 s each on one H100.", "searches for saddles and their ends with a learned potential, and not DFT, 4 runs (125 atoms): 194 to 229 s each on one shared H100.", "saddles from proposed paths, in r²SCAN at the searches' cutoff, in our DFT code, 2 runs (125 atoms): 69 to 91 s each on one H100.", "single points in r²SCAN, with the search for lower states, in our DFT code, 7 runs (124 to 125 atoms): 48 to 276 s each on 8 vCPUs (AMD EPYC 9755).", "single points in r²SCAN, then r²SCAN+rVV10, then PBEsol, with the search for lower states, in our DFT code, 4 runs (125 atoms): 65 to 96 s each on 8 vCPUs (AMD EPYC 9755).", "single points in HSE06, then DD-PBE0, with the search for lower states, in our DFT code, 4 runs (125 atoms): 15 to 20 s each on one H100.", "relaxations of the film with the guest taken out, in r²SCAN at the searches' cutoff, in our DFT code, 2 runs (124 atoms): 131 to 146 s each on 4 vCPUs (AMD EPYC 9755)."]}